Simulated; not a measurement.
{"formula": "Cu2PuCl8", "space_group": "P-1", "property": "relaxed structure and formation energy", "method": {"name": "r²SCAN+rVV10", "program": "dft", "known_error": "On compounds of Pa to Cm in our tests, with or without rVV10, it missed over 50 measured formation enthalpies by 0.07 to 0.08 eV per atom and 147 volumes by 2.2% on average."}, "notes": ["A learned potential took the relaxation's first steps, and DFT finished it. No distortion of lower symmetry was looked for, except any that an order of spins or orbitals brings, so the crystal may be unstable against one.", "The values with spin–orbit coupling rest on a further run, with no atom moved and the spins started along c. All the others leave it out. With Pa to Cm we haven't tested the coupling's effect on the formation energy against measurement, and it can differ much between functionals and between programs.", "The hull is built from a list of measured and predicted phases of these elements, in the same method. Most of those were relaxed by a learned potential and then loosely by DFT, which in a few left the potential's cell as it was.", "In our tests the cohesive energies of 22 transition metals missed by 0.4 eV per atom on average, and a compound carries its elements' errors in proportion.", "In our tests the cohesive energies of Th to Cm missed by up to 1 eV per atom.", "The density takes Pu's mass number as 244.", "A label such as Cl1 counts that element's sites, in the structure's order.", "The formation energy is relative to fcc Cu, distorted δ-Pu (not its usual form, antiferromagnetic in r²SCAN+rVV10, unlike the real metal) and Cl₂ molecules.", "Our list of phases has no other structure of this formula, so none was compared.", "r²SCAN binds monovalent Cu in halides too weakly against divalent Cu and the metal, by 0.3 to 0.5 eV for each Cu atom in our tests against measurement. So it makes the real CuCl, CuBr and CuI unstable, and halides with less Cu too stable.", "A partly filled 5f shell has several states in r²SCAN, and a calculation can end in one that is up to 0.1 eV per atom above the lowest, with another gap and another ranking of the magnetic orders. An order of the 5f electrons can distort a crystal far more here than it really does: in our tests it strained a cubic one by 3.5%.", "The moments on plutonium are the spins alone, without the orbital moment, which opposes the spin and is usually as large or larger. The real moments on plutonium, and their order, may be quite different, or they may vanish.", "Plutonium has no stable isotope, so this crystal is radioactive.", "r²SCAN+rVV10 can choose the wrong magnetic order, or give one to a crystal that really has none."], "caution": "Some of these results are doubtful; see the notes after them.", "structure": {"cell": {"a": 6.134, "b": 6.219, "c": 7.373, "alpha": 99.94, "beta": 94.86, "gamma": 99.99}, "sites": [["Cu", "2i", 0.2761, 0.4797, 0.3536], ["Pu", "1a", 0, 0, 0], ["Cl", "2i", 0.0756, 0.7417, 0.6951], ["Cl", "2i", 0.1365, 0.7419, 0.2088], ["Cl", "2i", 0.3836, 0.253, 0.058], ["Cl", "2i", 0.3967, 0.2811, 0.559]], "relaxed_in": "r²SCAN+rVV10", "before_relaxation": {"source": "a calculated one from the Alexandria database", "space_group": "C2/m", "cell": {"a": 10.27, "b": 10.497, "c": 7.556, "beta": 116.33}, "sites": [["Cu", "4i", 0.3396, 0, 0.3639], ["Pu", "2a", 0, 0, 0], ["Cl", "4i", 0.1144, 0, 0.772], ["Cl", "4i", 0.4616, 0, 0.6932], ["Cl", "8j", 0.1873, 0.1701, 0.2178]]}}, "values": {"formation_energy_eV_per_atom": -1.354, "energy_above_hull_meV_per_atom": 62, "cohesive_energy_eV_per_atom": 3.4, "band_gap_eV": 0.69, "gap_is_direct": false, "least_direct_gap_eV": 0.77, "density_g_per_cm3": 4.01, "volume_Å3_per_atom": 24.63, "magnetic_order": "ferrimagnetic", "kind_of_order_is_decided_in_this_method": false, "net_moment_μB_per_formula_unit": 2.0, "formation_energy_with_spin_orbit_eV_per_atom": -1.364, "band_gap_with_spin_orbit_eV": 0.75, "dimensions_of_bonding": 2, "is_polar": false, "nearest_neighbours_Å": {"Cu–Cl": 2.25, "Pu–Cl": 2.55}, "neighbours": {"Cu": "6 Cl (5 at 2.25 to 2.58 and 1 at 3.21 Å) [CuCl₆ octahedron, uneven bonds, angles 80 to 98°]", "Pu": "6 Cl (2 at 2.55, 2 at 2.60 and 2 at 2.65 Å) [PuCl₆ octahedron, angles 84 to 96°]", "Cl1": "2 Cu at 2.31 and 3.21 Å and 1 Pu at 2.65 Å", "Cl2": "1 Cu at 2.34 Å and 1 Pu at 2.60 Å", "Cl3": "1 Pu at 2.55 Å and 1 Cu at 2.58 Å", "Cl4": "2 Cu at 2.25 and 2.27 Å (94° apart)"}, "shortest_distances_of_other_pairs_Å": {"Cu–Cu": 3.29, "Cu–Pu": 3.66}, "lowest_mixture_of_other_formulas": [{"formula": "CuCl2", "space_group": "C2/m", "share_of_atoms": 0.545, "formation_energy_eV_per_atom": -0.804, "structure_is_from": "the Materials Project"}, {"formula": "PuCl4", "space_group": "C2/c", "share_of_atoms": 0.455, "formation_energy_eV_per_atom": -2.151, "structure_is_by_analogy": true}], "energy_above_that_mixture_meV_per_atom": 62}, "notes_on_the_results": {"notes": ["The crystal's relaxation began in space group C2/m with 11 atoms in the primitive cell, and didn't keep that symmetry.", "Through its 6 Cl, Cu shares edges with 2 Cu and 1 Pu, and corners with 2 Pu. Through its 6 Cl, Pu shares edges with 2 Cu, and corners with 4 Cu.", "The strongest bonds, judged by their lengths, form layers, and the shortest contact between those is Cu–Cl at 3.21 Å.", "The magnetic order is undecided, since the lowest states are too close to rank with confidence.", "The gap depends on the order: in r²SCAN+rVV10 and on the same k-points, another state, with opposed spins and no net moment, has a gap that is 0.22 eV wider.", "Against the structure on which the magnetic orders were first compared, the lowest one's relaxation strains the crystal by up to 10.7% and shifts atoms by up to 0.81 Å.", "The band gap is indirect, from Γ to the zone-boundary point k = (0, 0.5, 0). Both edges of the gap belong to the majority spin. The least direct gap within one spin lies at a point near k = (0.15, −0.37, 0.08). r²SCAN puts the filled 5f levels of plutonium too high and the empty ones too low, so the real gap may be much wider than r²SCAN's, as it was by 1.5 to 2 eV in our tests of three dioxides. Here k is in the reciprocal axes of the conventional cell."]}, "run_times": {"relaxation_and_ground_state": ["The learned potential PET-OMat, first guess at the structure, which DFT may not use (11 atoms): 8 s on 4 vCPUs (AMD EPYC).", "r²SCAN+rVV10 single point, 7 runs (11 atoms, spin-polarised): from 71 s to 4.5 min (both of those: 45 k-points, light settings) on 4 vCPUs (Intel Xeon), summing to 19 min.", "r²SCAN+rVV10 single point, 34 runs (spin-polarised): from 13 s (11 atoms, 75 k-points, light settings) to 5.8 min (22 atoms, 24 k-points, light settings) on 16 vCPUs, summing to 49 min.", "r²SCAN+rVV10 relaxation, 15 runs (spin-polarised): from 59 s (11 atoms, 147 k-points, 2 steps) to 20 min (22 atoms, 45 k-points, 12 steps) on 16 vCPUs (Intel Xeon), summing to 1.8 h.", "r²SCAN+rVV10 relaxation, with its SCF unconverged, 2 runs (22 atoms, 40 k-points, spin-polarised): 4.6 to 9.1 min each on 16 vCPUs (Intel Xeon).", "r²SCAN+rVV10 relaxation, unconverged, 2 runs (22 atoms, 40 k-points, spin-polarised, 30 steps): 50 to 98 min each on 32 vCPUs (Intel Xeon).", "r²SCAN+rVV10 single point with band energies, 3 runs (11 atoms, spin-polarised): from 2.5 min (144 k-points, bands at 44 k-points) to 3.5 min (144 k-points, bands at 293 k-points) on 16 vCPUs (Intel Xeon), summing to 8.9 min.", "r²SCAN+rVV10+SOC single point with band energies (11 atoms, 48 k-points, bands at 22 k-points): 5.7 min on 16 vCPUs (Intel Xeon).", "Together these used 129 vCPU-hours."]}}